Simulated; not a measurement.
{"formula": "Cd2GeO4", "space_group": "Pnma", "property": "the gap in a hybrid whose exact exchange follows the crystal's screening at every distance", "method": {"name": "a range-separated dielectric-dependent hybrid, starting from the crystal as relaxed in r²SCAN", "program": "dft", "run_in": "DD-RSH-CAM with spin–orbit coupling", "in_general": "DD-RSH-CAM (Chen et al., 2018, Phys. Rev. Materials 2, 073803) has full exact exchange at short range, and at long range a share 1/ε∞, by r²SCAN. Elements beyond Ni bring spin–orbit coupling, except beside some lanthanides. Zero-point motion is omitted. On 37 semiconductors without O or Cu, at measured cells, its mean error was 0.16 eV, and plain HSE06's 0.22. Many oxides' gaps are 0.5 to 1 eV too wide. The DFT code gives the permittivity, the screening and the levels. Our own scripts fit the range, and find the band edges, taking levels between the k-mesh's points from a like hybrid of shorter range."}, "notes": ["The DFT code calculated the crystal as relaxed in r²SCAN, with no atom moved, and made its orbitals self-consistent in the dielectric-dependent hybrid DD-RSH-CAM. Here its share of exact exchange falls from 100% at short range to 26.1% at long range, and the rest is PBE's. The share is half way down when two electrons are 0.35 Å apart."], "structure": {"cell": {"a": 11.179, "b": 6.597, "c": 5.22}, "sites": [["Cd", "4a", 0, 0, 0], ["Cd", "4c", 0.2197, 0.25, 0.4883], ["Ge", "4c", 0.4017, 0.25, 0.933], ["O", "4c", 0.0471, 0.25, 0.7105], ["O", "4c", 0.4038, 0.25, 0.2668], ["O", "8d", 0.1652, 0.539, 0.2801]], "relaxed_in": "r²SCAN", "starting_structure": "a measured one from the Crystallography Open Database"}, "values": {"band_gap_by_DD-RSH-CAM_in_eV": 4.29, "excess_of_the_least_direct_gap_over_the_band_gap_by_DD-RSH-CAM_in_eV": 0, "electronic_permittivity_by_r²SCAN": 3.84, "inverse_range_of_the_screening_in_Å⁻¹": 1.38}, "notes_on_the_results": {"notes": ["The share at long range is the inverse of the electronic permittivity, which by perturbation theory in r²SCAN is 3.84, the mean of the principal values 3.69, 3.86 and 3.97.", "The inverse range, μ = 1.38 Å⁻¹, is fitted to the screening, as calculated at 1604 wavevectors in the random-phase approximation on r²SCAN's bands.", "Band gap in DD-RSH-CAM, with spin–orbit coupling: 4.29 eV, direct, at Γ. Without the coupling the band gap is the same. The change that the coupling makes was found on a coarser k-mesh."]}, "run_times": {"this_calculation": ["r²SCAN DFPT permittivity and Born charges with their ground state (28 atoms, 48 k-points, further k-points of its own for the field's response): 6.1 min on 4 vCPUs (Intel Xeon 6975P-C).", "RPA@r²SCAN dielectric matrix at one q-point with its ground state (28 atoms, 2 k-points, 1,606 empty bands, 150 eV screening cutoff): 55 s on 16 vCPUs (AMD EPYC).", "DD-RSH-CAM single point, 2 runs (28 atoms): 94 s (18 k-points) and 1.8 min (30 k-points) on 16 vCPUs (AMD EPYC).", "DD-RSH-CAM's screened stand-in single point with band energies, 2 runs (28 atoms, bands at 7 k-points): 3.9 min (30 k-points) and 8.9 min (18 k-points) on 16 vCPUs.", "r²SCAN+SOC single point with band energies (28 atoms, 18 k-points, with a search for the band edges over many further k-points): 4 s on one H100 GPU.", "DD-RSH-CAM+SOC single point (28 atoms, 18 k-points): 14 min on 32 vCPUs (AMD EPYC).", "Together these used 12 vCPU-hours and 4 s of an H100."]}}